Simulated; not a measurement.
{"material": "amorphous Lu₁O₁.₂₉N₀.₁₄ on monolayer MoS₂", "family": "amorphous insulators on monolayer channels", "design": {"channel": "MoS2", "host": "Lu", "guest": null, "share": 0.3, "nitrogen": 0.1}, "what": "one periodic stack of amorphous Lu₁O₁.₂₉N₀.₁₄ and monolayer MoS₂, with two interfaces", "formula": "Lu45Mo12H8N7O61S24", "method": "A stack is periodic, with one perfect trigonal prismatic sheet of 12 formula units between the two faces of a film of the insulator. The film was melted and quenched alone by the learned potential PET-MAD, with every mass set to 25 u, and four hydrogens on each face, which extra anions balance (two H₂O in an oxide). Restraints kept it within 21 Å, the anions apart, and each hydrogen on an anion near its face. That potential, with D3's dispersion, laid the sheet on the film and set the stack's height. Then r²SCAN+rVV10 relaxed its atoms for up to about eight steps at Γ, and r²SCAN at one other k-point lined up the sheet and the film's middle by the potentials at their atoms. The insulator's edges are medians over 6 cells of the glass alone, which PET-MAD quenched and r²SCAN relaxed. They are from PBE0 with 1/ε∞ of exact exchange, in one snapshot of PET-MAD's zero-point and 300 K vibrations. The sheet is cut from the 2H crystal, as r²SCAN+rVV10 relaxes that. Its edges are the free sheet's in HSE06, each moved as spin–orbit coupling moves r²SCAN's. The code is our DFT code, but for the crystal, the spin–orbit shifts and the glass's ε∞, which are VASP's.", "check_against_measurements": {"summary": "This method failed its check, against 20 barriers for holes by photoemission on MoS₂ and WS₂ of one or more layers. A change of insulator was 1.31 eV off (root mean square), where 0.5 was allowed and predicting no change gives 1.28. The values were 1.0 eV off, and the worst, one each of TiO₂ and ZnO, 2.5 eV. Three changes of channel on silica were 0.95 eV off, against 0.57. Six conduction edges by internal photoemission were from 0.4 eV too low to 1.4 eV too high. These figures are from before hydrogen was tethered to the anions in the melt. The channel's gap, which the barrier for electrons subtracts, is unchecked, as are the density, the permittivity and the bonds.", "properties": {}}, "caveats": ["The barriers rest on the dipoles of the film's faces, which the potential and the assumed amount of hydrogen set, and the standard errors leave that out. The potential feels no long-range field, and nothing keeps a film unpolarised. So a stack's barriers are for the film's middle, between faces whose own can differ by 2 eV. An insulator that is grown on a sheet may meet it quite differently, and its screening of the sheet's gap isn't included.", "A stack has a gap if r²SCAN gives it over 0.3 eV at its one k-point. The others are averaged in, and the mean is unsound if they are the majority.", "By our own rule, a cell is partly crystallised if its cations' strongest Bragg peak is over half a perfect crystal's. Glassy ones have 0.15 to 0.4 of it, and some lie between.", "The hybrid's gaps of these glasses can miss those of real films by about 2 eV either way. Silica's is 9.9 eV against a measured 8.9 (Afanas'ev and Stesmans, 2000).", "The quick quench leaves defects in some films, such as molecules of water, or silicon with under four anions."], "this_stack": {"electron_barrier_ev": null, "hole_barrier_ev": null, "r2scan_gap_at_one_k_point_ev": 0.134}, "mean_of_all_stacks": {"electron_barrier_ev": null, "hole_barrier_ev": null, "percent_with_a_gap": 25.0}, "partly_crystallised": false, "strongest_bragg_peak_of_the_cations": 0.377, "closest_pair_across_without_hydrogen": {"atoms": "S–Lu", "angstrom": 2.91}, "hydrogens_on_no_anion": 0, "oxygens_with_two_or_more_hydrogens": 0, "quench_ps": 14.4, "structure_from_learned_potential": {"lattice_angstrom": [[11.0, 0.0, 0.0], [-5.5, 9.526, 0.0], [0.0, 0.0, 24.815]], "sites_fractional": [["Mo", 0.1768, 0.6844, 0.0558], ["S", 0.8431, 0.3508, 0.9931], ["S", 0.8419, 0.3504, 0.1183], ["Mo", 0.3468, 0.0172, 0.0545], ["S", 0.0097, 0.6816, 0.9927], ["S", 0.0093, 0.6833, 0.1188], ["Mo", 0.1768, 0.186, 0.0544], ["S", 0.8432, 0.8514, 0.992], ["S", 0.8425, 0.8506, 0.1171], ["Mo", 0.3435, 0.5195, 0.0546], ["S", 0.0095, 0.1856, 0.9932], ["S", 0.0102, 0.1841, 0.118], ["Mo", 0.5099, 0.851, 0.055], ["S", 0.175, 0.5178, 0.9929], ["S", 0.1768, 0.518, 0.1183], ["Mo", 0.5114, 0.3506, 0.0542], ["S", 0.1776, 0.0171, 0.9924], ["S", 0.1775, 0.0168, 0.1141], ["Mo", 0.6756, 0.6835, 0.0545], ["S", 0.3438, 0.3518, 0.9917], ["S", 0.346, 0.354, 0.1155], ["Mo", 0.8425, 0.0178, 0.0552], ["S", 0.5101, 0.6853, 0.992], ["S", 0.5106, 0.6849, 0.1174], ["Mo", 0.6759, 0.1839, 0.0555], ["S", 0.3428, 0.8495, 0.9923], ["S", 0.3447, 0.8516, 0.1178], ["Mo", 0.8426, 0.5169, 0.0556], ["S", 0.5114, 0.1836, 0.9919], ["S", 0.5097, 0.1847, 0.1179], ["Mo", 0.0082, 0.8476, 0.0544], ["S", 0.6777, 0.5179, 0.992], ["S", 0.6754, 0.5175, 0.1173], ["Mo", 0.0092, 0.3513, 0.0559], ["S", 0.6764, 0.018, 0.9924], ["S", 0.6762, 0.0174, 0.118], ["Lu", 0.7754, 0.8602, 0.4362], ["O", 0.9078, 0.8674, 0.2505], ["O", 0.9336, 0.8469, 0.3881], ["Lu", 0.6883, 0.3118, 0.5218], ["Lu", 0.115, 0.9546, 0.2218], ["O", 0.5868, 0.6647, 0.4433], ["O", 0.2493, 0.666, 0.7302], ["O", 0.4484, 0.8311, 0.5151], ["O", 0.1196, 0.1383, 0.4661], ["O", 0.1794, 0.5336, 0.5288], ["O", 0.9257, 0.4692, 0.6504], ["Lu", 0.3766, 0.6152, 0.4867], ["O", 0.8364, 0.1035, 0.2833], ["Lu", 0.2204, 0.6593, 0.3668], ["Lu", 0.5598, 0.2663, 0.789], ["O", 0.3995, 0.5194, 0.8649], ["Lu", 0.0744, 0.4779, 0.7064], ["Lu", 0.8958, 0.7131, 0.5747], ["Lu", 0.3332, 0.4201, 0.605], ["O", 0.6777, 0.1272, 0.818], ["N", 0.1686, 0.0892, 0.6956], ["Lu", 0.3259, 0.9806, 0.3147], ["O", 0.6545, 0.4736, 0.3459], ["Lu", 0.2176, 0.0149, 0.6218], ["Lu", 0.6493, 0.9754, 0.326], ["Lu", 0.3034, 0.5771, 0.7994], ["Lu", 0.0148, 0.5367, 0.4721], ["Lu", 0.0578, 0.613, 0.2556], ["O", 0.2767, 0.8495, 0.6289], ["O", 0.6793, 0.8217, 0.8612], ["Lu", 0.5137, 0.5775, 0.3577], ["Lu", 0.616, 0.6135, 0.8311], ["O", 0.4975, 0.945, 0.7322], ["O", 0.9844, 0.9073, 0.6219], ["O", 0.0066, 0.3836, 0.403], ["Lu", 0.1068, 0.9086, 0.451], ["N", 0.1837, 0.7483, 0.4454], ["Lu", 0.3125, 0.2124, 0.509], ["O", 0.4207, 0.4872, 0.2801], ["O", 0.9009, 0.1405, 0.5891], ["Lu", 0.2366, 0.778, 0.5475], ["Lu", 0.5692, 0.8869, 0.8086], ["O", 0.8098, 0.5128, 0.4487], ["Lu", 0.6616, 0.2786, 0.2848], ["O", 0.4519, 0.3866, 0.7657], ["Lu", 0.6162, 0.5306, 0.495], ["Lu", 0.6597, 0.0233, 0.5543], ["N", 0.2476, 0.9838, 0.5268], ["O", 0.6577, 0.7897, 0.3387], ["O", 0.7576, 0.5956, 0.6951], ["O", 0.8211, 0.7562, 0.7891], ["O", 0.0158, 0.6297, 0.5499], ["Lu", 0.8084, 0.1896, 0.4345], ["O", 0.3473, 0.0925, 0.795], ["O", 0.4487, 0.2039, 0.3079], ["Lu", 0.2871, 0.2616, 0.299], ["Lu", 0.8673, 0.5832, 0.7686], ["O", 0.0047, 0.0523, 0.7854], ["Lu", 0.8548, 0.6249, 0.3745], ["N", 0.6798, 0.2163, 0.5973], ["Lu", 0.692, 0.4003, 0.6454], ["O", 0.1559, 0.3635, 0.7663], ["Lu", 0.9758, 0.3787, 0.5845], ["O", 0.3756, 0.3488, 0.3838], ["Lu", 0.4118, 0.7857, 0.6685], ["Lu", 0.5408, 0.5439, 0.7041], ["Lu", 0.2811, 0.8787, 0.7719], ["O", 0.919, 0.1361, 0.8699], ["N", 0.4016, 0.452, 0.5228], ["O", 0.0332, 0.8479, 0.8768], ["O", 0.6963, 0.4703, 0.8229], ["O", 0.3581, 0.7862, 0.8287], ["O", 0.8706, 0.4145, 0.2643], ["O", 0.1272, 0.3759, 0.641], ["O", 0.1568, 0.0225, 0.3021], ["O", 0.2327, 0.1807, 0.2171], ["Lu", 0.4089, 0.941, 0.4459], ["Lu", 0.949, 0.006, 0.3243], ["O", 0.5409, 0.0463, 0.2635], ["O", 0.5142, 0.6771, 0.7696], ["O", 0.4832, 0.385, 0.6443], ["O", 0.2085, 0.8391, 0.246], ["Lu", 0.1769, 0.3211, 0.4118], ["O", 0.426, 0.6054, 0.6521], ["Lu", 0.974, 0.3176, 0.3144], ["O", 0.8724, 0.1544, 0.7101], ["O", 0.1907, 0.1853, 0.5827], ["O", 0.7998, 0.0226, 0.4921], ["O", 0.7157, 0.5064, 0.5645], ["O", 0.4145, 0.8677, 0.362], ["Lu", 0.2373, 0.2019, 0.7685], ["O", 0.9482, 0.4353, 0.7762], ["O", 0.6096, 0.1166, 0.475], ["O", 0.6849, 0.2036, 0.3602], ["Lu", 0.0307, 0.1586, 0.6563], ["O", 0.8132, 0.0366, 0.3866], ["O", 0.8834, 0.3281, 0.5052], ["O", 0.1585, 0.5256, 0.2939], ["O", 0.6021, 0.9267, 0.6294], ["Lu", 0.9362, 0.2321, 0.791], ["O", 0.6459, 0.272, 0.7155], ["Lu", 0.9717, 0.8902, 0.7244], ["O", 0.5233, 0.3123, 0.4766], ["O", 0.3269, 0.055, 0.405], ["N", 0.1003, 0.2282, 0.3376], ["Lu", 0.5157, 0.2711, 0.3918], ["O", 0.3156, 0.5547, 0.4046], ["N", 0.894, 0.8213, 0.5032], ["O", 0.0656, 0.7779, 0.7475], ["Lu", 0.9779, 0.0379, 0.5364], ["Lu", 0.6727, 0.1096, 0.679], ["Lu", 0.9037, 0.9232, 0.8533], ["O", 0.0372, 0.6661, 0.3347], ["H", 0.8232, 0.8398, 0.2306], ["H", 0.4083, 0.5347, 0.2502], ["H", 0.2679, 0.2394, 0.1856], ["H", 0.5316, 0.0128, 0.227], ["H", 0.0906, 0.8484, 0.9057], ["H", 0.7068, 0.146, 0.8552], ["H", 0.9136, 0.1673, 0.9055], ["H", 0.3777, 0.5084, 0.9026]]}, "structure_after_r2scan": {"lattice_angstrom": [[11.0, 0.0, 0.0], [-5.5, 9.526, 0.0], [0.0, 0.0, 24.815]], "sites_fractional": [["Mo", 0.2173, 0.7139, 0.0501], ["S", 0.8843, 0.3801, 0.9864], ["S", 0.8842, 0.3814, 0.1127], ["Mo", 0.3853, 0.0465, 0.0497], ["S", 0.0514, 0.7137, 0.9862], ["S", 0.0488, 0.7119, 0.1126], ["Mo", 0.2176, 0.2138, 0.05], ["S", 0.8839, 0.8808, 0.9867], ["S", 0.8854, 0.8816, 0.1123], ["Mo", 0.3843, 0.5474, 0.0501], ["S", 0.0527, 0.2153, 0.9871], ["S", 0.0498, 0.2145, 0.1124], ["Mo", 0.5508, 0.8802, 0.0498], ["S", 0.2178, 0.5478, 0.987], ["S", 0.2172, 0.5474, 0.1131], ["Mo", 0.5509, 0.3804, 0.0497], ["S", 0.2182, 0.0469, 0.9868], ["S", 0.2175, 0.0447, 0.1115], ["Mo", 0.7171, 0.7139, 0.0497], ["S", 0.3838, 0.3799, 0.9871], ["S", 0.3853, 0.3814, 0.1126], ["Mo", 0.8846, 0.0481, 0.0496], ["S", 0.5503, 0.7135, 0.987], ["S", 0.5512, 0.7143, 0.1129], ["Mo", 0.7178, 0.2141, 0.0498], ["S", 0.384, 0.8799, 0.9866], ["S", 0.3848, 0.8802, 0.1129], ["Mo", 0.8838, 0.5471, 0.0491], ["S", 0.5512, 0.2139, 0.9867], ["S", 0.5515, 0.2139, 0.1128], ["Mo", 0.0505, 0.8791, 0.0489], ["S", 0.7165, 0.5474, 0.9863], ["S", 0.7178, 0.5473, 0.1124], ["Mo", 0.0509, 0.3811, 0.0498], ["S", 0.717, 0.0473, 0.9868], ["S", 0.7177, 0.0472, 0.1127], ["Lu", 0.7643, 0.8494, 0.4414], ["O", 0.8804, 0.8665, 0.2497], ["O", 0.9131, 0.8298, 0.3879], ["Lu", 0.6588, 0.2816, 0.5288], ["Lu", 0.0882, 0.9596, 0.2173], ["O", 0.5714, 0.6616, 0.4442], ["O", 0.2484, 0.6554, 0.7297], ["O", 0.4378, 0.815, 0.5206], ["O", 0.1038, 0.125, 0.4666], ["O", 0.1651, 0.517, 0.5327], ["O", 0.9194, 0.4505, 0.6514], ["Lu", 0.3641, 0.6004, 0.4893], ["O", 0.7768, 0.1467, 0.2826], ["Lu", 0.2141, 0.6583, 0.3732], ["Lu", 0.5603, 0.2584, 0.7935], ["O", 0.4015, 0.5289, 0.8696], ["Lu", 0.072, 0.4636, 0.7064], ["Lu", 0.8773, 0.6989, 0.5784], ["Lu", 0.333, 0.4064, 0.6054], ["O", 0.6745, 0.1203, 0.8204], ["N", 0.1682, 0.0738, 0.697], ["Lu", 0.2903, 0.9604, 0.3169], ["O", 0.622, 0.4802, 0.3587], ["Lu", 0.2159, 0.0055, 0.6211], ["Lu", 0.6124, 0.9536, 0.3286], ["Lu", 0.3025, 0.5677, 0.7986], ["Lu", 0.9928, 0.5256, 0.4742], ["Lu", 0.0448, 0.6258, 0.2605], ["O", 0.2767, 0.8414, 0.6308], ["O", 0.6742, 0.8096, 0.8633], ["Lu", 0.4919, 0.5718, 0.3591], ["Lu", 0.6113, 0.5982, 0.8301], ["O", 0.4957, 0.9376, 0.7339], ["O", 0.9793, 0.8987, 0.6241], ["O", 0.9839, 0.3723, 0.4051], ["Lu", 0.085, 0.8807, 0.4529], ["N", 0.173, 0.7317, 0.4499], ["Lu", 0.3019, 0.1992, 0.5057], ["O", 0.373, 0.4804, 0.2834], ["O", 0.8983, 0.136, 0.5909], ["Lu", 0.225, 0.7609, 0.5504], ["Lu", 0.5652, 0.878, 0.8101], ["O", 0.8172, 0.5326, 0.4418], ["Lu", 0.6508, 0.2414, 0.2861], ["O", 0.4568, 0.3901, 0.7727], ["Lu", 0.6135, 0.519, 0.4896], ["Lu", 0.6454, 0.0005, 0.558], ["N", 0.247, 0.9717, 0.5239], ["O", 0.6365, 0.7783, 0.3271], ["O", 0.7607, 0.5942, 0.6927], ["O", 0.8193, 0.7418, 0.7914], ["O", 0.0035, 0.6236, 0.5525], ["Lu", 0.7845, 0.1729, 0.4367], ["O", 0.3459, 0.0827, 0.7975], ["O", 0.4314, 0.191, 0.304], ["Lu", 0.2659, 0.2527, 0.2989], ["Lu", 0.8619, 0.5642, 0.7671], ["O", 0.0047, 0.0432, 0.7855], ["Lu", 0.8414, 0.6052, 0.364], ["N", 0.6512, 0.1887, 0.6038], ["Lu", 0.6868, 0.3873, 0.6474], ["O", 0.1576, 0.3529, 0.7683], ["Lu", 0.9785, 0.3704, 0.5839], ["O", 0.3433, 0.3285, 0.3819], ["Lu", 0.4134, 0.7758, 0.6689], ["Lu", 0.5422, 0.54, 0.7047], ["Lu", 0.2813, 0.8705, 0.7685], ["O", 0.9137, 0.121, 0.8717], ["N", 0.3988, 0.4386, 0.522], ["O", 0.0427, 0.8751, 0.8923], ["O", 0.7009, 0.4614, 0.827], ["O", 0.3529, 0.7782, 0.8287], ["O", 0.843, 0.4527, 0.2902], ["O", 0.1291, 0.3644, 0.6426], ["O", 0.1323, 0.0149, 0.2976], ["O", 0.2035, 0.1868, 0.2135], ["Lu", 0.3914, 0.9383, 0.4528], ["Lu", 0.9281, 0.9828, 0.3288], ["O", 0.4846, 0.9963, 0.2669], ["O", 0.5152, 0.675, 0.769], ["O", 0.4799, 0.3734, 0.6493], ["O", 0.179, 0.8391, 0.233], ["Lu", 0.1532, 0.3037, 0.4125], ["O", 0.4278, 0.5963, 0.6512], ["Lu", 0.962, 0.3225, 0.3189], ["O", 0.8776, 0.1547, 0.7125], ["O", 0.1878, 0.173, 0.5823], ["O", 0.7932, 0.0169, 0.4939], ["O", 0.7019, 0.4882, 0.5631], ["O", 0.4015, 0.858, 0.3676], ["Lu", 0.2369, 0.1907, 0.7689], ["O", 0.9526, 0.4269, 0.7785], ["O", 0.5942, 0.0926, 0.4828], ["O", 0.6468, 0.1863, 0.3689], ["Lu", 0.0272, 0.1469, 0.6576], ["O", 0.7868, 0.0179, 0.3852], ["O", 0.8596, 0.3177, 0.5085], ["O", 0.1393, 0.5254, 0.2939], ["O", 0.613, 0.9156, 0.6357], ["Lu", 0.9383, 0.2239, 0.7929], ["O", 0.6555, 0.2749, 0.7211], ["Lu", 0.9696, 0.8741, 0.7231], ["O", 0.5158, 0.2976, 0.4729], ["O", 0.301, 0.0367, 0.4035], ["N", 0.0686, 0.2115, 0.3362], ["Lu", 0.4929, 0.2607, 0.3883], ["O", 0.2955, 0.5372, 0.4073], ["N", 0.8814, 0.8109, 0.5067], ["O", 0.0608, 0.7624, 0.7513], ["Lu", 0.9701, 0.0286, 0.5385], ["Lu", 0.6723, 0.1011, 0.6834], ["Lu", 0.8991, 0.9114, 0.8514], ["O", 0.073, 0.721, 0.3343], ["H", 0.7804, 0.811, 0.2446], ["H", 0.3057, 0.5103, 0.2745], ["H", 0.2463, 0.2562, 0.1857], ["H", 0.4534, 0.9525, 0.2322], ["H", 0.1319, 0.8852, 0.8829], ["H", 0.705, 0.1398, 0.8575], ["H", 0.871, 0.1285, 0.9043], ["H", 0.4101, 0.5872, 0.9]]}, "definitions": "The barrier for holes is the channel's valence edge less the insulator's, and that for electrons is the insulator's conduction edge less the channel's. By our own rule, the glass's valence edge passes over one filled level for every 20 anions, which in oxides usually puts it 0.2 to 0.7 eV under the highest, and with nitrogen can put it further. Its conduction edge passes over up to as many empty levels that are spread over fewer than ten atoms.", "notes_on_the_results": {"why_null": "Most of this design's stacks have no gap, so charge can cross their interfaces and pin the line-up. The mean barriers are left null, as are those of each stack with no gap."}, "run_times": ["r²SCAN and HSE06 on the channel in our DFT code, 2 runs (3 to 12 atoms): 8 to 30 s each on 16 vCPUs (AMD EPYC, Intel Xeon).", "melt, quench and vibrations of the glass with PET-MAD, 6 runs (102 atoms): 1,807 to 3,813 s each on 4 vCPUs (AMD EPYC).", "r²SCAN relaxation of the glass in our DFT code, 6 runs (102 atoms): 217 to 695 s each on 16 vCPUs (AMD EPYC).", "levels of the glass in our DFT code, once with HSE06 and twice with dielectric-dependent PBE0, 6 runs (102 atoms): 584 to 1,230 s each on 16 vCPUs (AMD EPYC, Intel Xeon).", "melt and quench of the film with PET-MAD, 16 runs (121 atoms): 1,687 to 3,472 s each on 4 vCPUs (AMD EPYC).", "relaxation of the sheet on the film with PET-MAD and D3, 16 runs (157 atoms): 213 to 610 s each on 4 vCPUs (AMD EPYC, Intel Xeon).", "r²SCAN+rVV10 relaxation of the stack in our DFT code, 16 runs (157 atoms): 114 to 270 s each on 16 vCPUs (AMD EPYC, Intel Xeon)."]}